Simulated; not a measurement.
{"material": "amorphous SiO₂/largely crystalline HfO₂ with an oxide layer of Tm", "family": "dipole layers between amorphous silica and largely crystalline hafnia", "design": {"dopant": "Tm", "codopant": null, "share": 50}, "added_cations_1e14_per_cm2": {"Tm": 7.26}, "method": "Learned potentials made this structure. NEP89 quenched the two films, and PET-MAD relaxed them, and then, with every mass set to 25 u, melted the middle of the stack at 5000 K, held it at 3200 K for 4.5 ps, cooled it to 1400 K in 9 ps and then to 100 K, and relaxed it. r²SCAN in our DFT code at 500 eV (PAW, Γ point, dipole correction) then relaxed it for up to 12 steps, towards 0.12 eV/Å. Atoms tagged 0 stayed where the potentials put them, and those tagged 2 moved as one body. The undoped stacks' and crystalline oxides' values were calculated beforehand in our DFT code, with the same PAW files. A threshold shift is the vacuum step of a blank, which is the same stack with a layer of HfO₂, less this stack's. The learned potential is poor for open 4f shells, so it melted Lu in place of Tm, and only the DFT relaxation tells the two apart. There Tm is trivalent, with its 4f electrons held in the core, so their levels are left out of the gap.", "check_against_measurements": "This method missed its check: for six elements, differences between mean shifts were 0.32 V off, where 0.25 was allowed and predicting no change gives 0.44. That supports a large change's direction, and not its size. The other quantities are unchecked. No measured shift was compared for Tm.", "limits": "There is no silicon channel, gate metal or fixed charge, and the layer was put at the interface by hand. The potentials have no explicit long-range electrostatics. PET-MAD's energies favour large dipoles more than r²SCAN's do, so it probably exaggerates differences between layers. The slab's free faces can set its gap. The melt's height is fixed by an assumed volume for each oxide, which the added thickness mostly repeats.", "note": "This is one small glass. Its step scatters from glass to glass by 0.6 to 1.2 V, depending on the layer, so only the mean of many is a prediction. A state's shares are as our DFT code divides it among the atoms, and another division would give other shares.", "caution": "Some of these results are doubtful; see the notes after them.", "zero_of_the_shifts": "The blank only adds HfO₂ to HfO₂, which should shift nothing, yet its vacuum step lies 0.26 ± 0.05 V from that of the stack with no layer, for an unknown cause. So the zero of these shifts is unsure by about that much, and those from the blank were mostly more negative than the measured ones.", "threshold_shift_of_all_cells_V": {"mean": -0.266, "standard_error": 0.083, "cells": 126, "mean_from_the_stack_with_no_layer": -0.01}, "r2SCAN": {"vacuum_step_hafnia_less_silica_eV": 0.187, "slab_gap_eV": 3.939, "highest_filled_state_shares": {"O": 0.95, "Si": 0.0, "Hf": 0.05, "Tm": 0.0}, "lowest_empty_state_shares": {"O": 0.62, "Si": 0.11, "Hf": 0.02, "Tm": 0.24}, "threshold_shift_V": -2.115, "largest_force_left_eV_per_angstrom": 0.108, "dopants": {"Tm": {"effective_coordination_number": 4.74, "oxygen_bond_angstrom": 2.18, "share_of_its_oxygens_on_Si": 0.48, "share_of_its_oxygens_on_Hf": 0.55}}, "Si_O_Si_bridges": 40, "oxygens_on_one_Si": 17, "O_O_bonds": 0}, "structure_from_the_learned_potentials": {"cell_angstrom": [10.5, 10.5, 29.0], "elements": "O O O O Si O O Si Si Si O O Si O O O O Si Si O O O O O Si Si O Si O O O O O Si Si Si O Si Si Si Si O O O O O O Si O O O O O O O O O O Si Si Si O O Si O O Si O O O Si O O O O O Hf O O Hf O O O O Hf O O O O O O O Hf O Hf O Hf O O Hf O O Hf Hf Hf Hf O Hf Hf O O Hf O O Hf O O O O O O Hf Hf O Hf O O O O O Hf Hf Hf O O Hf O Hf O O Hf O O O O Tm Tm Tm Tm O O O O Tm O Tm O Tm O Tm O O O O", "tags": "10110100000110001001000101100101011111111000110110010101111011101001000121111222212212211111221112221112111221121212212121112112121222221221122211111111111111111111", "positions_angstrom": [[2.912, 7.128, 9.881], [8.428, 9.501, 7.47], [1.264, 2.561, 9.634], [8.776, 2.178, 13.781], [6.46, 1.243, 5.993], [7.689, 4.551, 14.319], [7.334, 5.438, 5.71], [0.918, 10.482, 6.508], [5.293, 10.36, 8.238], [8.407, 6.592, 6.169], [3.147, 2.494, 6.076], [0.779, 6.103, 11.011], [6.808, 7.975, 11.162], [2.041, 4.934, 6.047], [6.105, 4.55, 7.96], [6.341, 0.931, 7.586], [5.114, 10.262, 9.815], [0.314, 2.493, 8.32], [7.405, 8.448, 8.165], [1.88, 10.122, 10.028], [0.814, 1.424, 7.23], [8.409, 8.034, 5.338], [5.873, 8.886, 7.777], [4.421, 5.022, 10.258], [0.693, 5.272, 6.914], [5.04, 10.269, 11.413], [6.126, 9.213, 12.052], [3.574, 0.929, 6.122], [9.287, 2.164, 8.713], [5.509, 2.829, 9.786], [3.861, 0.274, 7.597], [3.617, 9.705, 11.96], [2.281, 0.068, 5.61], [0.583, 9.566, 9.259], [8.318, 9.246, 15.186], [7.426, 3.059, 13.755], [2.644, 6.756, 17.921], [1.339, 6.744, 9.662], [9.073, 1.275, 10.069], [4.273, 4.296, 18.618], [2.106, 10.248, 11.638], [7.872, 6.982, 7.661], [10.147, 10.115, 5.559], [5.003, 0.852, 5.323], [7.853, 7.248, 12.156], [0.311, 8.065, 9.784], [0.218, 3.897, 7.579], [6.339, 2.266, 11.073], [2.038, 1.331, 11.93], [9.927, 5.966, 6.143], [1.153, 6.205, 8.142], [5.486, 7.212, 10.684], [7.592, 0.254, 5.333], [9.068, 9.211, 13.697], [3.555, 4.084, 8.087], [7.532, 1.278, 10.483], [3.573, 6.5, 12.42], [5.333, 1.262, 11.885], [1.024, 2.418, 11.252], [6.264, 4.364, 6.328], [4.056, 6.474, 10.877], [9.726, 10.321, 9.718], [1.159, 3.664, 12.167], [4.898, 4.13, 9.001], [10.004, 1.755, 11.328], [6.743, 2.852, 5.879], [3.355, 4.049, 6.461], [6.951, 3.292, 12.127], [0.94, 9.397, 7.712], [4.732, 4.597, 5.773], [8.635, 9.6, 5.861], [7.566, 8.468, 9.804], [4.451, 9.482, 21.861], [3.562, 2.639, 18.652], [0.832, 2.886, 17.686], [3.142, 4.635, 19.849], [9.623, 4.224, 18.431], [7.22, 0.736, 23.621], [1.922, 9.481, 21.655], [0.68, 2.483, 23.243], [7.22, 7.738, 23.632], [8.63, 7.777, 15.852], [7.22, 4.231, 23.627], [4.777, 4.237, 23.669], [2.309, 9.898, 16.025], [4.776, 7.731, 23.672], [4.456, 2.485, 21.856], [8.274, 7.632, 19.956], [8.669, 2.44, 17.995], [5.731, 3.86, 19.368], [0.533, 4.219, 19.904], [4.63, 7.065, 15.811], [5.925, 2.483, 23.25], [9.698, 9.482, 21.864], [1.713, 2.516, 19.548], [3.083, 7.848, 20.045], [7.061, 2.276, 19.402], [4.778, 0.735, 23.672], [7.171, 5.991, 21.672], [5.924, 9.482, 23.253], [2.071, 7.991, 15.377], [0.549, 9.646, 17.562], [6.984, 9.433, 19.579], [0.675, 5.983, 23.246], [9.532, 0.537, 17.988], [1.611, 9.522, 19.47], [8.382, 0.671, 19.92], [3.337, 7.733, 22.141], [5.92, 5.984, 23.253], [8.259, 4.161, 20.016], [8.328, 9.469, 18.071], [8.584, 7.735, 22.154], [5.829, 7.73, 19.86], [7.17, 9.484, 21.668], [6.881, 5.886, 19.559], [4.454, 5.985, 21.853], [10.032, 4.237, 23.674], [0.272, 5.814, 17.895], [1.973, 7.736, 23.619], [3.065, 9.516, 17.985], [9.7, 5.986, 21.86], [1.562, 6.115, 19.524], [4.386, 7.791, 18.458], [0.518, 0.833, 19.466], [3.34, 4.234, 22.138], [5.546, 9.453, 18.015], [5.811, 0.693, 19.998], [1.927, 2.486, 21.655], [5.086, 5.865, 18.46], [1.973, 4.23, 23.612], [4.41, 0.706, 18.505], [3.342, 0.733, 22.138], [8.588, 4.235, 22.153], [10.033, 0.734, 23.672], [9.703, 2.487, 21.86], [0.678, 9.481, 23.245], [8.174, 5.738, 18.027], [8.59, 0.734, 22.15], [1.973, 0.731, 23.609], [3.636, 4.429, 17.066], [2.87, 6.231, 16.049], [1.924, 5.99, 21.659], [10.031, 7.731, 23.677], [7.175, 2.489, 21.666], [0.934, 9.529, 12.455], [5.679, 0.759, 15.691], [2.347, 2.864, 16.206], [4.895, 8.302, 14.167], [9.452, 7.588, 18.021], [1.283, 0.941, 15.224], [6.688, 9.374, 14.979], [0.492, 7.842, 19.64], [8.991, 0.101, 15.836], [10.051, 7.919, 12.025], [3.625, 1.127, 16.569], [8.442, 6.39, 14.201], [6.225, 2.277, 14.494], [1.634, 5.447, 12.967], [6.095, 1.618, 17.666], [10.103, 0.662, 13.93], [2.979, 0.648, 20.028], [2.112, 4.703, 14.942], [3.998, 9.934, 14.837], [10.354, 6.487, 13.486]]}, "structure_after_r2SCAN": {"cell_angstrom": [10.5, 10.5, 29.0], "elements": "O O O O Si O O Si Si Si O O Si O O O O Si Si O O O O O Si Si O Si O O O O O Si Si Si O Si Si Si Si O O O O O O Si O O O O O O O O O O Si Si Si O O Si O O Si O O O Si O O O O O Hf O O Hf O O O O Hf O O O O O O O Hf O Hf O Hf O O Hf O O Hf Hf Hf Hf O Hf Hf O O Hf O O Hf O O O O O O Hf Hf O Hf O O O O O Hf Hf Hf O O Hf O Hf O O Hf O O O O Tm Tm Tm Tm O O O O Tm O Tm O Tm O Tm O O O O", "tags": "10110100000110001001000101100101011111111000110110010101111011101001000121111222212212211111221112221112111221121212212121112112121222221221122211111111111111111111", "positions_angstrom": [[2.898, 7.153, 9.827], [8.428, 9.501, 7.47], [1.26, 2.559, 9.63], [8.825, 2.274, 13.702], [6.46, 1.243, 5.993], [7.516, 4.479, 14.339], [7.334, 5.438, 5.71], [0.918, 10.482, 6.508], [5.293, 10.36, 8.238], [8.407, 6.592, 6.169], [3.147, 2.494, 6.076], [0.777, 6.092, 10.965], [6.75, 7.974, 11.104], [2.041, 4.934, 6.047], [6.105, 4.55, 7.96], [6.341, 0.931, 7.586], [5.099, 10.269, 9.8], [0.314, 2.493, 8.32], [7.405, 8.448, 8.165], [1.853, 10.156, 9.99], [0.814, 1.424, 7.23], [8.409, 8.034, 5.338], [5.873, 8.886, 7.777], [4.414, 5.024, 10.251], [0.693, 5.272, 6.914], [5.003, 10.264, 11.395], [6.083, 9.196, 11.995], [3.574, 0.929, 6.122], [9.287, 2.164, 8.713], [5.489, 2.815, 9.759], [3.861, 0.274, 7.597], [3.575, 9.678, 11.893], [2.281, 0.068, 5.61], [0.56, 9.57, 9.25], [8.262, 9.19, 14.965], [7.397, 3.01, 13.696], [2.62, 6.6, 17.621], [1.328, 6.759, 9.641], [9.051, 1.262, 10.053], [4.262, 4.127, 18.419], [2.07, 10.239, 11.603], [7.872, 6.982, 7.661], [10.147, 10.115, 5.559], [5.003, 0.852, 5.323], [7.741, 7.16, 12.065], [0.292, 8.065, 9.75], [0.218, 3.897, 7.579], [6.313, 2.245, 11.046], [1.992, 1.318, 11.936], [9.927, 5.966, 6.143], [1.153, 6.205, 8.142], [5.44, 7.259, 10.531], [7.592, 0.254, 5.333], [8.987, 9.231, 13.46], [3.555, 4.084, 8.087], [7.508, 1.252, 10.457], [3.588, 6.544, 12.355], [5.289, 1.258, 11.85], [1.003, 2.421, 11.244], [6.264, 4.364, 6.328], [4.041, 6.496, 10.803], [9.691, 10.304, 9.698], [1.104, 3.678, 12.144], [4.898, 4.13, 9.001], [9.992, 1.722, 11.312], [6.743, 2.852, 5.879], [3.355, 4.049, 6.461], [6.942, 3.29, 12.067], [0.94, 9.397, 7.712], [4.732, 4.597, 5.773], [8.635, 9.6, 5.861], [7.585, 8.486, 9.794], [4.381, 9.338, 21.602], [3.544, 2.494, 18.487], [0.816, 2.76, 17.436], [3.083, 4.506, 19.584], [9.58, 4.09, 18.182], [7.15, 0.592, 23.362], [1.852, 9.336, 21.396], [0.61, 2.338, 22.984], [7.15, 7.594, 23.373], [8.706, 7.771, 15.648], [7.15, 4.087, 23.368], [4.707, 4.092, 23.41], [2.345, 9.782, 15.795], [4.707, 7.586, 23.413], [4.386, 2.34, 21.597], [8.224, 7.488, 19.696], [8.647, 2.303, 17.75], [5.703, 3.732, 19.185], [0.483, 4.074, 19.654], [4.844, 6.857, 15.662], [5.855, 2.339, 22.99], [9.629, 9.338, 21.605], [1.664, 2.378, 19.301], [3.03, 7.692, 19.77], [7.031, 2.15, 19.164], [4.708, 0.591, 23.413], [7.101, 5.847, 21.413], [5.854, 9.338, 22.994], [2.482, 7.805, 14.942], [0.541, 9.517, 17.26], [6.952, 9.308, 19.326], [0.605, 5.839, 22.986], [9.504, 0.419, 17.752], [1.572, 9.368, 19.212], [8.343, 0.547, 19.669], [3.267, 7.589, 21.882], [5.85, 5.84, 22.994], [8.217, 4.03, 19.755], [8.311, 9.352, 17.84], [8.514, 7.59, 21.895], [5.792, 7.609, 19.599], [7.1, 9.34, 21.409], [6.842, 5.751, 19.307], [4.384, 5.841, 21.594], [9.962, 4.093, 23.415], [0.232, 5.676, 17.65], [1.903, 7.592, 23.36], [3.042, 9.338, 17.732], [9.63, 5.842, 21.601], [1.525, 5.973, 19.261], [4.376, 7.66, 18.21], [0.482, 0.687, 19.206], [3.27, 4.09, 21.878], [5.524, 9.35, 17.746], [5.778, 0.551, 19.775], [1.857, 2.341, 21.396], [5.029, 5.714, 18.258], [1.904, 4.086, 23.353], [4.37, 0.565, 18.32], [3.272, 0.589, 21.879], [8.518, 4.091, 21.893], [9.963, 0.59, 23.413], [9.633, 2.342, 21.601], [0.609, 9.336, 22.986], [8.123, 5.607, 17.76], [8.52, 0.59, 21.89], [1.903, 0.587, 23.35], [3.719, 4.199, 16.826], [3.109, 5.969, 15.868], [1.854, 5.845, 21.4], [9.961, 7.587, 23.417], [7.106, 2.345, 21.407], [0.907, 9.465, 12.372], [5.692, 0.567, 15.538], [2.305, 2.691, 15.941], [4.58, 8.101, 13.991], [9.408, 7.452, 17.793], [1.279, 0.809, 15.014], [6.648, 9.189, 14.78], [0.458, 7.703, 19.369], [8.891, 0.067, 15.61], [9.921, 7.904, 11.94], [3.552, 0.966, 16.404], [8.239, 6.325, 14.119], [6.238, 2.11, 14.34], [1.546, 5.505, 12.933], [6.028, 1.54, 17.472], [10.058, 0.658, 13.762], [2.916, 0.483, 19.778], [2.158, 4.578, 14.757], [4.014, 9.924, 14.613], [10.184, 6.447, 13.382]]}, "notes_on_the_results": {"known_limit": "Where our DFT code holds a lanthanide's 4f shell in the core, it uses pslibrary's PAW files with an added f projector. That projector was set by agreement with VASP, so a repeat in VASP isn't wholly independent. "}, "run_times": ["melt and quench of 2 cells with the learned potential PET-MAD, 64 runs (164 atoms): 2,026 to 4,630 s each on 4 vCPUs (AMD EPYC, Intel Xeon).", "r²SCAN relaxation in our DFT code, 127 runs (164 atoms): 117 to 1,345 s each on 16 vCPUs (AMD EPYC, Intel Xeon).", "HSE06 single point in our DFT code, 4 runs (164 atoms): 503 to 930 s each on 16 vCPUs (AMD EPYC, Intel Xeon)."]}